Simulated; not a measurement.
{"formula": "Sc7BCl12", "space_group": "R3", "property": "vacancy", "of": {"defect": "B vacancy", "charge": 0}, "method": {"name": "r²SCAN supercell, relaxed in a fixed cell", "program": "dft", "known_error": "In 25 pure metals the vacancy's energy was 0.3 eV from the measured one on average and up to 1.1 eV off, and five vacancies other than O's in compounds with a gap were 0.2 to 1.1 eV too low; no alloy or metallic compound was checked, and of magnetic compounds only two oxides, whose O vacancies were 0.3 and 0.9 eV too high."}, "notes": ["It is in an antiferromagnetic supercell of 80 atoms that repeats every 13.1 Å.", "In the compound the chemical potential of B is at most its element's, and wherever it is lower, the vacancy costs less by as much.", "Only the neutral defect was calculated, though in a crystal with a gap a charged one may cost less.", "The remaining notes are on the crystal's structure and ground state.", "r²SCAN can choose the wrong magnetic order, or give one to a crystal that really has none."], "caution": "The crystal's structure or ground state is in some doubt; see the notes after the results.", "values": {"formation_energy_with_its_atom_put_in_its_element_eV": 2.96, "the_same_with_no_atom_moved_eV": 2.98, "element_as": "α-rhombohedral B (space group R-3m)", "change_of_net_moment_muB": 3.0}, "structure": {"cell": {"a": 13.091, "c": 8.915}, "sites": [["Sc", "3a", 0, 0, 0], ["Sc", "9b", 0.0445, 0.164, 0.3705], ["Sc", "9b", 0.1608, 0.1173, 0.6695], ["B", "3a", 0, 0, 0.5155], ["Cl", "9b", 0.0243, 0.5869, 0.1785], ["Cl", "9b", 0.0512, 0.1839, 0.8521], ["Cl", "9b", 0.1063, 0.3575, 0.1896], ["Cl", "9b", 0.1734, 0.1251, 0.1809]], "relaxed_in": "r²SCAN", "starting_structure": "a measured one from the Crystallography Open Database"}, "ground_state": {"method": "r²SCAN", "program": "dft", "energy_above_hull_meV_per_atom": 0, "magnetic_order": "antiferromagnetic"}, "notes_on_the_results": {"notes": ["Relaxing moves the nearest atoms: 6 Sc by 0.02 Å inwards.", "The crystal's gap in r²SCAN is 0.31 eV, and the vacancy leaves no level deep in it, and no free electrons or holes. Its filled levels lie in the valence band or near it, so any electrons that it frees lie that low, which doesn't rule out a deep donor.", "A learned potential (PET-OMat) gave DFT its first guess, and found no other low minimum by pushing the atoms around this vacancy.", "The remaining notes are on the crystal's structure and ground state.", "The crystal's relaxation began in space group R-3 with 20 atoms in the primitive cell, and didn't keep that symmetry.", "Without a U, the gap in r²SCAN of a compound with moments on an open d shell can be several times too narrow."]}, "run_times": {"this_property": ["The learned potential PET-OMat, relaxations of a supercell with a vacancy (79 atoms, 1 defect position): 29 s on 16 vCPUs (AMD EPYC).", "r²SCAN relaxation in a fixed cell, 2 runs (9 k-points, spin-polarised): 78 s (79 atoms, 5 steps) and 2.3 min (80 atoms, 4 steps) on 16 vCPUs (AMD EPYC).", "r²SCAN single point, 4 runs (spin-polarised): from 17 s (40 atoms, 18 k-points) to 88 s (79 atoms, 3×3×3 k-mesh) on 16 vCPUs (AMD EPYC), summing to 3.1 min.", "Together these used 1.9 vCPU-hours.", "Its runs, timed or not, include those on the perfect crystal, but not any shared ones behind its element's energy."]}}